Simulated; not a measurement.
{"formula": "SrMnS2", "space_group": "Cmcm", "property": "electric field gradients and quadrupole couplings", "method": {"name": "r²SCAN", "program": "dft", "known_error": "In our tests on 74 crystals, none a known magnet or with a U, 83 quadrupole couplings lay typically 10% from the measured ones, but small ones can be far off, and in four salts with nearly degenerate d orbitals Fe's Mössbauer splittings were mostly 1.6 to 3 times too large."}, "notes": ["The gradients are for atoms at rest. Vzz is the tensor's principal value of largest size. A coupling is the size of eQVzz/h, for the isotope's tabulated quadrupole moment Q (Stone, IAEA, INDC(NDS)-0833, 2021). A site's number counts its element's sites in the structure's order.", "The gradients are those of the magnetic state, whose order, uneven filling of the orbitals or slight distortion can give a site a gradient or an asymmetry that the structure's symmetry forbids. Where it makes a site's atoms differ, the largest is given. An NQR line leaves out the hyperfine field of that order, which would split it.", "The remaining notes are on the crystal's structure and ground state.", "r²SCAN can choose the wrong magnetic order, or give one to a crystal that really has none."], "caution": "The crystal's structure or ground state is in some doubt; see the notes after the results.", "values": {"sites": {"Sr": {"Vzz_1e21_V_per_m2": 3.41, "asymmetry": 0.57, "isotope": "87Sr", "quadrupole_coupling_size_MHz": 25.1, "highest_NQR_line_MHz": 4.08}, "Mn": {"Vzz_1e21_V_per_m2": 2.22, "asymmetry": 0.24, "Vzz_axis": "along c", "isotope": "55Mn", "quadrupole_coupling_size_MHz": 17.7, "highest_NQR_line_MHz": 5.26}, "S1": {"Vzz_1e21_V_per_m2": 3.37, "asymmetry": 0.04, "isotope": "33S", "quadrupole_coupling_size_MHz": 5.66, "highest_NQR_line_MHz": 2.83}, "S2": {"Vzz_1e21_V_per_m2": 2.89, "asymmetry": 0.67, "isotope": "33S", "quadrupole_coupling_size_MHz": 4.85, "highest_NQR_line_MHz": 2.6}}}, "structure": {"cell": {"a": 3.976, "b": 13.455, "c": 6.965}, "sites": [["Sr", "4c", 0, 0.3839, 0.25], ["Mn", "4c", 0, 0.1199, 0.25], ["S", "4a", 0, 0, 0], ["S", "4c", 0, 0.7155, 0.25]], "relaxed_in": "r²SCAN", "starting_structure": "a calculated one from the Alexandria database"}, "ground_state": {"method": "r²SCAN", "program": "dft", "energy_above_hull_meV_per_atom": 32, "magnetic_order": "antiferromagnetic"}, "notes_on_the_results": {"notes": ["By Löwdin's projections, Mn's d orbitals hold 5.43 electrons, and dxy + dx²−y² − (dxz + dyz)/2 − dz² is +0.01, with z along the axis of Vzz. These counts move charge from anions to cations, so they compare only between sites with like neighbours, and to about 0.03 electron. A positive imbalance makes Vzz more positive, but uneven p orbitals, which aren't counted, often outweigh it.", "The remaining notes are on the crystal's structure and ground state.", "Without a U, the gap in r²SCAN of a compound with moments on an open d shell can be several times too narrow."]}, "run_times": {"this_property": ["r²SCAN single point with electric field gradients (16 atoms, 96 k-points, spin-polarised): 34 s on 16 vCPUs (Intel Xeon).", "r²SCAN single point (16 atoms, 96 k-points, spin-polarised): 33 s on 16 vCPUs (Intel Xeon).", "Together these used 18 vCPU-minutes."]}}